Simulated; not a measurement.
{"material": "amorphous SiO₂/largely crystalline HfO₂ with an oxide layer of 75% B and 25% La", "family": "dipole layers between amorphous silica and largely crystalline hafnia", "design": {"dopant": "B", "codopant": "La", "share": 25}, "added_cations_1e14_per_cm2": {"B": 5.44, "La": 1.81}, "method": "Learned potentials made this structure. NEP89 quenched the two films, and PET-MAD relaxed them, and then, with every mass set to 25 u, melted the middle of the stack at 5000 K, held it at 3200 K for 4.5 ps, cooled it to 1400 K in 9 ps and then to 100 K, and relaxed it. r²SCAN at 500 eV (PAW, Γ point, dipole correction) then relaxed it for up to 12 steps, towards 0.12 eV/Å. Atoms tagged 0 stayed where the potentials put them, and those tagged 2 moved as one body. The undoped stacks' and crystalline oxides' values were calculated beforehand in the DFT code, with the same PAW files. A threshold shift is the vacuum step of a blank, which is the same stack with a layer of HfO₂, less this stack's.", "check_against_measurements": "This method missed its check: for six elements, differences between mean shifts were 0.32 V off, where 0.25 was allowed and predicting no change gives 0.44. That supports a large change's direction, and not its size. The other quantities are unchecked.", "limits": "There is no silicon channel, gate metal or fixed charge, and the layer was put at the interface by hand. The potentials have no explicit long-range electrostatics. PET-MAD's energies favour large dipoles more than r²SCAN's do, so it probably exaggerates differences between layers. The slab's free faces can set its gap. The melt's height is fixed by an assumed volume for each oxide, which the added thickness mostly repeats.", "note": "This is one small glass. Its step scatters from glass to glass by 0.6 to 1.2 V, depending on the layer, so only the mean of many is a prediction. A state's shares are as the DFT code divides it among the atoms, and another division would give other shares.", "zero_of_the_shifts": "The blank only adds HfO₂ to HfO₂, which should shift nothing, yet its vacuum step lies 0.26 ± 0.05 V from that of the stack with no layer, for an unknown cause. So the zero of these shifts is unsure by about that much, and those from the blank were mostly more negative than the measured ones.", "threshold_shift_of_all_cells_V": {"mean": -0.348, "standard_error": 0.078, "cells": 126, "mean_from_the_stack_with_no_layer": -0.085}, "r2SCAN": {"vacuum_step_hafnia_less_silica_eV": -1.489, "slab_gap_eV": 3.729, "highest_filled_state_shares": {"Si": 0.0, "O": 0.93, "Hf": 0.01, "B": 0.03, "La": 0.03}, "lowest_empty_state_shares": {"Si": 0.0, "O": 0.41, "Hf": 0.59, "B": 0.0, "La": 0.0}, "threshold_shift_V": 0.07, "largest_force_left_eV_per_angstrom": 0.115, "dopants": {"B": {"effective_coordination_number": 2.95, "oxygen_bond_angstrom": 1.368, "share_of_its_oxygens_on_Si": 0.0, "share_of_its_oxygens_on_Hf": 0.82}, "La": {"effective_coordination_number": 4.53, "oxygen_bond_angstrom": 2.377, "share_of_its_oxygens_on_Si": 0.18, "share_of_its_oxygens_on_Hf": 0.64}}, "Si_O_Si_bridges": 45, "oxygens_on_one_Si": 6, "O_O_bonds": 0}, "structure_from_the_learned_potentials": {"cell_angstrom": [10.5, 10.5, 29.0], "elements": "Si O O Si Si Si Si O O Si Si O Si O O O O O O Si O O Si O O O O Si O Si O Si O O O O O O Si O O O Si O Si O Si Si O Si O Si Si O O Si O O O O O O O Si O Si O O O O O O O O O Hf Hf Hf O O O Hf O Hf O Hf O Hf Hf Hf O O O Hf O O Hf Hf O O Hf Hf O O O Hf O O Hf O O Hf O O O O O Hf Hf O O Hf O O Hf O O Hf Hf O O O O O O O O O O O Hf O O O O O O B O O O O O O B O B La B La O B O B", "tags": "00011000001101010111011001100101111101110100111110001101111001001010101012121222221222212211211211212121112211121121212211221222211121121121112211111111111111111111", "positions_angstrom": [[0.76, 0.581, 5.971], [4.452, 4.374, 8.137], [8.65, 3.185, 6.86], [3.554, 3.469, 12.259], [10.002, 5.021, 10.515], [4.683, 7.5, 6.67], [5.706, 1.906, 6.063], [0.191, 9.733, 6.677], [2.17, 0.05, 5.318], [8.631, 1.666, 6.271], [6.081, 6.861, 10.606], [4.491, 6.962, 10.348], [9.533, 9.768, 7.82], [10.468, 3.333, 13.813], [4.379, 6.017, 6.057], [0.517, 4.036, 11.31], [1.183, 1.844, 6.896], [1.519, 0.427, 10.98], [8.718, 5.149, 11.492], [7.906, 1.377, 11.997], [5.341, 3.475, 5.799], [5.612, 10.076, 9.44], [5.8, 3.891, 14.428], [3.704, 10.429, 7.573], [3.813, 7.754, 8.026], [5.285, 8.626, 13.984], [0.189, 6.507, 10.53], [9.352, 4.511, 7.464], [2.787, 3.875, 6.16], [0.786, 4.403, 12.903], [4.206, 8.718, 5.68], [7.385, 4.446, 12.055], [10.235, 10.034, 9.233], [7.213, 4.368, 13.678], [7.467, 2.879, 11.522], [8.148, 1.329, 13.594], [7.197, 1.58, 5.52], [6.332, 8.324, 11.32], [3.228, 4.322, 9.24], [6.274, 5.506, 11.466], [8.646, 0.603, 7.513], [3.728, 3.953, 10.716], [1.56, 3.396, 7.107], [2.054, 3.38, 8.653], [3.219, 7.205, 9.389], [2.387, 4.223, 13.047], [1.07, 7.729, 11.166], [3.091, 0.763, 11.113], [2.067, 8.193, 9.928], [7.62, 7.162, 7.819], [9.89, 1.242, 5.278], [4.726, 0.668, 8.603], [5.696, 9.782, 11.047], [4.081, 9.963, 11.637], [8.622, 8.436, 7.816], [10.489, 10.356, 10.781], [7.059, 6.81, 9.306], [3.779, 1.312, 9.752], [3.234, 1.876, 12.243], [9.582, 4.357, 9.06], [0.354, 4.46, 6.828], [0.007, 8.922, 11.541], [4.675, 0.869, 5.343], [4.265, 4.461, 6.512], [9.309, 0.843, 11.314], [3.661, 10.243, 5.948], [2.52, 5.772, 9.212], [8.454, 5.859, 7.235], [0.313, 5.852, 13.326], [5.608, 1.663, 7.68], [6.647, 0.397, 11.694], [6.298, 7.531, 6.932], [2.022, 6.726, 17.552], [6.503, 1.526, 23.72], [0.884, 9.919, 17.311], [5.064, 1.525, 22.194], [3.24, 8.798, 13.662], [10.32, 5.02, 22.19], [6.177, 10.274, 21.908], [8.947, 5.019, 23.658], [3.651, 6.78, 21.715], [10.315, 1.524, 22.191], [5.905, 2.494, 15.216], [5.062, 8.526, 22.2], [3.649, 10.278, 21.712], [7.65, 10.273, 23.292], [8.909, 3.264, 21.707], [2.929, 6.907, 19.575], [7.653, 6.772, 23.293], [7.653, 3.269, 23.29], [2.15, 7.698, 12.385], [0.71, 6.447, 19.426], [3.691, 8.53, 23.672], [0.753, 10.153, 19.216], [7.149, 3.101, 18.039], [8.903, 6.774, 21.708], [9.598, 1.933, 14.742], [6.091, 8.07, 18.364], [1.251, 8.525, 23.719], [2.33, 8.871, 19.632], [2.4, 6.774, 23.297], [7.318, 3.536, 19.946], [6.186, 3.273, 21.899], [6.683, 10.082, 18.156], [8.262, 4.633, 16.58], [3.789, 3.419, 19.55], [0.936, 3.272, 21.899], [6.508, 5.021, 23.72], [8.015, 10.423, 19.753], [1.466, 8.945, 14.791], [7.3, 1.598, 20.365], [2.402, 3.272, 23.294], [3.579, 0.014, 14.709], [4.85, 8.575, 19.957], [0.929, 6.774, 21.906], [10.056, 8.685, 20.068], [0.927, 10.275, 21.906], [9.028, 6.872, 19.417], [2.398, 10.276, 23.296], [8.943, 8.524, 23.663], [8.732, 4.959, 19.864], [3.673, 5.768, 16.483], [3.693, 1.525, 23.669], [3.658, 3.271, 21.711], [2.25, 0.317, 16.2], [6.178, 6.775, 21.909], [1.256, 5.022, 23.72], [10.314, 8.525, 22.192], [5.069, 5.022, 22.196], [5.434, 4.483, 19.98], [3.533, 3.7, 17.53], [2.709, 4.963, 19.954], [8.899, 10.275, 21.706], [4.454, 6.65, 18.194], [4.734, 1.612, 20.068], [6.503, 8.524, 23.722], [5.72, 8.374, 16.328], [3.881, 0.076, 17.45], [1.25, 1.528, 23.721], [3.773, 7.438, 15.226], [3.799, 10.415, 19.493], [2.17, 1.085, 19.499], [3.696, 5.023, 23.664], [8.943, 1.519, 23.665], [7.573, 8.282, 19.744], [9.699, 0.885, 19.43], [7.408, 6.48, 17.955], [5.064, 8.064, 15.195], [8.67, 2.32, 16.412], [1.934, 2.249, 16.432], [10.053, 6.889, 17.5], [5.17, 5.02, 15.416], [4.891, 3.695, 13.085], [9.575, 9.242, 14.59], [2.486, 3.466, 16.596], [2.155, 4.583, 15.896], [7.779, 5.945, 16.692], [10.0, 7.015, 15.038], [8.005, 3.361, 17.022], [5.812, 0.418, 15.969], [0.587, 0.584, 14.742], [0.3, 9.714, 14.65], [7.866, 6.719, 15.625], [0.762, 6.651, 18.08]]}, "structure_after_r2SCAN": {"cell_angstrom": [10.5, 10.5, 29.0], "elements": "Si O O Si Si Si Si O O Si Si O Si O O O O O O Si O O Si O O O O Si O Si O Si O O O O O O Si O O O Si O Si O Si Si O Si O Si Si O O Si O O O O O O O Si O Si O O O O O O O O O Hf Hf Hf O O O Hf O Hf O Hf O Hf Hf Hf O O O Hf O O Hf Hf O O Hf Hf O O O Hf O O Hf O O Hf O O O O O Hf Hf O O Hf O O Hf O O Hf Hf O O O O O O O O O O O Hf O O O O O O B O O O O O O B O B La B La O B O B", "tags": "00011000001101010111011001100101111101110100111110001101111001001010101012121222221222212211211211212121112211121121212211221222211121121121112211111111111111111111", "positions_angstrom": [[0.76, 0.581, 5.971], [4.452, 4.374, 8.137], [8.65, 3.185, 6.86], [3.614, 3.467, 12.231], [10.03, 5.036, 10.492], [4.683, 7.5, 6.67], [5.706, 1.906, 6.063], [0.191, 9.733, 6.677], [2.17, 0.05, 5.318], [8.631, 1.666, 6.271], [6.098, 6.878, 10.605], [4.506, 6.985, 10.356], [9.533, 9.768, 7.82], [10.604, 3.354, 13.755], [4.379, 6.017, 6.057], [0.584, 4.08, 11.268], [1.183, 1.844, 6.896], [1.53, 0.413, 10.973], [8.755, 5.153, 11.478], [7.937, 1.406, 11.936], [5.341, 3.475, 5.799], [5.631, 10.09, 9.432], [5.892, 3.795, 14.39], [3.704, 10.429, 7.573], [3.813, 7.754, 8.026], [5.369, 8.622, 13.944], [0.182, 6.534, 10.471], [9.352, 4.511, 7.464], [2.787, 3.875, 6.16], [0.882, 4.455, 12.853], [4.206, 8.718, 5.68], [7.417, 4.442, 12.008], [10.272, 10.016, 9.211], [7.276, 4.314, 13.625], [7.494, 2.894, 11.425], [8.244, 1.402, 13.52], [7.197, 1.58, 5.52], [6.362, 8.344, 11.305], [3.239, 4.313, 9.242], [6.302, 5.526, 11.468], [8.646, 0.603, 7.513], [3.806, 3.925, 10.685], [1.56, 3.396, 7.107], [2.054, 3.38, 8.653], [3.23, 7.208, 9.395], [2.49, 4.32, 12.977], [1.076, 7.735, 11.127], [3.093, 0.772, 11.106], [2.068, 8.206, 9.889], [7.62, 7.162, 7.819], [9.89, 1.242, 5.278], [4.726, 0.668, 8.603], [5.723, 9.802, 11.036], [4.106, 9.982, 11.622], [8.622, 8.436, 7.816], [10.504, 10.351, 10.757], [7.064, 6.81, 9.302], [3.78, 1.314, 9.745], [3.198, 1.897, 12.227], [9.582, 4.357, 9.06], [0.354, 4.46, 6.828], [0.012, 8.921, 11.523], [4.675, 0.869, 5.343], [4.265, 4.461, 6.512], [9.318, 0.847, 11.24], [3.661, 10.243, 5.948], [2.539, 5.766, 9.249], [8.454, 5.859, 7.235], [0.378, 5.898, 13.26], [5.608, 1.663, 7.68], [6.656, 0.425, 11.702], [6.298, 7.531, 6.932], [2.063, 6.651, 17.405], [6.491, 1.38, 23.607], [0.876, 9.912, 17.207], [5.053, 1.379, 22.081], [3.296, 8.751, 13.603], [10.309, 4.874, 22.077], [6.166, 10.128, 21.794], [8.936, 4.873, 23.545], [3.64, 6.634, 21.602], [10.303, 1.378, 22.078], [6.039, 2.408, 15.181], [5.051, 8.38, 22.087], [3.638, 10.132, 21.599], [7.639, 10.127, 23.179], [8.898, 3.119, 21.594], [2.954, 6.789, 19.462], [7.641, 6.627, 23.179], [7.642, 3.124, 23.177], [2.185, 7.704, 12.32], [0.769, 6.353, 19.294], [3.68, 8.384, 23.559], [0.803, 10.063, 19.128], [7.311, 3.022, 17.946], [8.892, 6.629, 21.594], [9.735, 1.931, 14.645], [6.14, 7.94, 18.279], [1.239, 8.379, 23.606], [2.361, 8.765, 19.504], [2.389, 6.629, 23.184], [7.385, 3.39, 19.861], [6.174, 3.127, 21.786], [6.75, 9.945, 18.043], [8.329, 4.565, 16.434], [3.82, 3.284, 19.436], [0.925, 3.126, 21.786], [6.497, 4.875, 23.607], [8.09, 10.294, 19.651], [1.516, 8.919, 14.714], [7.312, 1.441, 20.235], [2.39, 3.127, 23.18], [3.636, -0.035, 14.635], [4.876, 8.45, 19.855], [0.918, 6.629, 21.793], [10.064, 8.581, 19.934], [0.916, 10.13, 21.793], [9.07, 6.744, 19.307], [2.386, 10.13, 23.183], [8.932, 8.379, 23.549], [8.818, 4.829, 19.786], [3.734, 5.685, 16.381], [3.682, 1.379, 23.555], [3.647, 3.125, 21.598], [2.299, 0.264, 16.127], [6.166, 6.63, 21.796], [1.245, 4.876, 23.606], [10.303, 8.38, 22.079], [5.058, 4.876, 22.082], [5.485, 4.319, 19.856], [3.585, 3.616, 17.426], [2.775, 4.848, 19.84], [8.888, 10.13, 21.592], [4.497, 6.53, 18.109], [4.764, 1.48, 19.963], [6.492, 8.378, 23.609], [5.752, 8.231, 16.266], [3.937, -0.017, 17.342], [1.239, 1.382, 23.608], [3.845, 7.328, 15.086], [3.845, 10.293, 19.379], [2.228, 0.974, 19.381], [3.685, 4.878, 23.551], [8.932, 1.374, 23.552], [7.608, 8.151, 19.66], [9.803, 0.828, 19.536], [7.463, 6.353, 17.86], [5.127, 7.97, 15.106], [8.903, 2.286, 16.365], [1.97, 2.182, 16.361], [10.095, 6.817, 17.38], [5.251, 4.93, 15.359], [4.965, 3.589, 13.056], [9.632, 9.315, 14.508], [2.539, 3.394, 16.5], [2.222, 4.499, 15.784], [7.828, 5.857, 16.582], [9.997, 7.066, 14.942], [8.16, 3.298, 16.93], [5.876, 0.27, 15.841], [0.726, 0.587, 14.569], [0.381, 9.734, 14.54], [7.884, 6.664, 15.532], [0.81, 6.573, 17.95]]}, "run_times": ["melt and quench of 2 cells with the learned potential PET-MAD, 64 runs (164 atoms): 2,804 to 8,060 s each on 4 vCPUs (AMD EPYC, Intel Xeon).", "r²SCAN relaxation, 128 runs (164 atoms): 140 to 1,223 s each on 16 vCPUs (AMD EPYC, Intel Xeon).", "HSE06 single point, 4 runs (164 atoms): 433 to 554 s each on 16 vCPUs (AMD EPYC)."]}